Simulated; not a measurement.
{"film": "amorphous In–Zn oxide (In:Zn = 1:2)", "defect": "one H in an oxygen vacancy", "method": "Plane-wave PAW DFT in VASP 6.6.1, with the potentials In_d, Ga_d_GW, Zn, O and H, at 450 eV, in a periodic amorphous cell of about 72 metal atoms, made self-consistent at the one k-point (¼, ¼, ¼). Each run begins with a rough one in PBEsol, which in a charged cell gives a BRMIX warning, as it starts from neutral atoms. Every run is a single point at a structure that r²SCAN relaxed in our DFT code, in a cell that a learned potential had quenched. A defect's structure is a minimum from a search about one site. It needn't be the lowest there, nor its charge the stable one. The cell has one defect for about 100 O, and a uniform background cancels any charge. Its O are matched to the perfect film's by the least movement, which also names any vacant site, and a distance from the defect is from the nearest of that site and its H. r²SCAN and LAK are meta-GGAs, and HSE06 is a screened hybrid. A hyperfine coupling, as ESR or ENDOR sees it, is between the cell's one unpaired electron and a nucleus, with the atoms at rest, scalar relativity and no spin–orbit coupling. It has an isotropic (Fermi contact) part and a dipolar one, and its principal values include both. The core's polarisation is included for O, and left out for the metals. The nuclear g-factors are 5.586 for ¹H, −0.758 for ¹⁷O, 1.231 for ¹¹⁵In, 1.344 for ⁶⁹Ga and 0.350 for ⁶⁷Zn, from PySCF's table. An atom's spin is that within its own sphere, so the atoms' spins add up to less than one, and H's small sphere holds only about 37% of a neutral H atom's. The spread is the share of the atoms over which the spin lies, by the participation ratio of their spins' sizes. The pattern's standard deviation is that in field of all the ESR lines together, resolved splittings included, from the couplings of all the cell's In, Ga and H, taken as those isotopes, over all directions, at a g of 2 and in a much greater field. It isn't one line's width, and where one nucleus gives most of it, ESR may see separate lines. In, Ga and Zn count as bonded to O within 2.65, 2.35 and 2.5 Å, and to H within 2.45, 2.2 and 2.25, and H to O within 1.3.", "film's_making": "The film is modelled by 7 cubic, periodic and stoichiometric cells of 156 atoms, with no surface and no hydrogen of their own. A learned potential cooled each from a melt, at 10 K/ps from 1,900 to 700 K, at no pressure. 1 more of this film's cells was dropped for beginning to crystallise. r²SCAN relaxed the cells to zero pressure, though a cube keeps a shear stress of about 1 GPa, and aged them: it put a vacancy (neutral, and +2) or a proton at each O, or a hydride beside each metal atom, relaxed, undid that and relaxed again, and kept any form that was over 0.04 eV lower with no O–O or metal–metal bond. A wider search can still find lower ones. A sputtered or ALD film isn't made so, and its structure may differ.", "known_errors": "Such a form is almost never the stable one, and many sites have none. Of about 2,100, 99% lay over the mean of the two neighbouring charges in HSE06, and a neutral H atom by 1.7 to 3.2 eV. In eight small radicals in r²SCAN, each element's largest principal values were on average within 3% of those of PySCF with all electrons. In another, whose spin lies in a p orbital of O, r²SCAN's isotropic part there was 50% too large, and HSE06's 4%. At a Zn with spin in its d shell, the core's term that is left out can exceed the isotropic coupling. In six defects' cells in r²SCAN, four k-points moved the largest isotropic coupling by at most 3%, though in three the gap closed, so a larger cell, which wasn't tried, might not hold the electron so. LAK's and HSE06's values are at r²SCAN's structure, and would differ at their own. No second code has repeated a film.", "lab_check": "Against the largest principal values at ten nuclei, of interstitial Zn in ZnSe, H in CaF₂, muonium in MgO and the radicals ZnH, GaO and InO, HSE06's median miss was 5%, with eight within 30%, which passes our bars of 15% and three quarters. r²SCAN's was 5%, and LAK's 6%. But the only Ga and In among them, in GaO and InO, were 46 and 68% too small in HSE06, 30 and 44% in r²SCAN, and 10 and 12% in LAK. We found no measured coupling of a vacancy, or in a film.", "series": "Hyperfine couplings: single H atoms in oxygen vacancies in amorphous In–Zn oxide (In:Zn = 1:2)", "cell": {"name": "cell 7, site 140", "atoms_with_no_defect": "In24 Zn48 O84", "side_Å": 12.44, "film's_density_g/cm³": 6.17}, "charge": "0", "hydrogen_is": "H on metal", "metals_about_the_vacant_site_in_the_perfect_film": "InZn3", "atoms_within_4_Å_of_the_defect_or_described_below,_by_their_numbers_in_this_cell,_xyz_in_Å": "the vacant site: -1.18 0.21 0.15; H 155: 0.00 0.00 0.00; Zn 59: 0.84 0.54 1.29; Zn 66: 0.82 -1.27 -0.84; Zn 44: -1.77 0.17 -1.80; Zn 60: -3.37 -0.17 0.28; In 20: -1.58 2.49 0.68; O 74: -0.63 1.31 2.35; O 99: -0.63 -1.43 -2.14; In 2: 1.44 1.75 -1.44; O 129: -3.43 1.55 1.06; O 109: 2.37 1.50 0.44; O 124: 1.08 -2.60 0.52; O 104: -0.57 1.62 -2.33; O 77: 1.88 -0.27 -2.23; O 132: 0.23 3.06 -0.24; O 101: -1.95 -1.72 2.55; O 144: 1.86 -0.49 2.55; Zn 55: -1.33 -0.10 3.52; In 6: -0.74 -3.11 1.48; O 82: -2.55 3.48 -0.85; O 75: -4.37 -1.68 0.71; O 112: -3.18 -0.63 -2.93; Zn 58: 0.62 -0.93 -3.65; In 1: 6.02 -1.36 0.18", "about_this_form": ["A wider search in r²SCAN has since found a lower form at this site and charge.", "In r²SCAN this form's highest filled level lies over the conduction edge or within 0.3 eV of it, so in a larger cell the band may take its electrons.", "The perfect film here is a lower form of the cell, to which the search for this defect led."], "electrons": "one more than O²⁻, OH⁻, H⁻ and H₂ need", "spin's_spread": {"r²SCAN": 0.053, "LAK": 0.05, "HSE06": 0.045}, "atom_with_the_most_spin_in_its_sphere": {"r²SCAN": "Zn 60", "LAK": "Zn 60", "HSE06": "Zn 60"}, "nuclei,_which_are_any_H_and_the_atoms_with_the_most_spin_or_contact_density": [{"nucleus": "¹H of atom 155", "neighbours_(and_how_many_O_each_metal_has)": "Zn at 1.64 Å (3 O), Zn at 1.73 Å (3 O); nearest O at 2.65 and 2.77 Å", "spin_in_s,_p_and_d": {"r²SCAN": "0.008 0.001 0.000", "LAK": "0.007 0.001 0.000", "HSE06": "0.006 0.001 0.000"}, "isotropic_coupling_MHz": {"r²SCAN": 30.7, "LAK": 27.4, "HSE06": 25.0}, "principal_values_MHz": {"r²SCAN": [27.3, 27.7, 37.0], "LAK": [23.9, 24.3, 33.8], "HSE06": [21.2, 21.5, 32.2]}}, {"nucleus": "⁶⁷Zn of atom 60", "neighbours": "O at 1.86 and 1.89 Å; nearest metal Zn at 2.65 Å", "from_the_defect_Å": 2.22, "in_the_perfect_film": "O at 1.87, 1.95 and 1.96 Å; nearest metal Zn at 2.92 Å", "moved_from_there_Å": 0.65, "spin_in_s,_p_and_d": {"r²SCAN": "0.062 0.059 0.018", "LAK": "0.066 0.064 0.016", "HSE06": "0.069 0.062 0.017"}, "isotropic_coupling_MHz": {"r²SCAN": 284, "LAK": 285, "HSE06": 304}, "principal_values_MHz": {"r²SCAN": [270, 279, 303], "LAK": [271, 278, 305], "HSE06": [291, 298, 325]}}, {"nucleus": "⁶⁷Zn of atom 44", "neighbours": "O at 1.95, 1.98 and 1.99 Å; nearest metal Zn at 2.65 Å", "from_the_defect_Å": 2.04, "in_the_perfect_film": "O at 1.96, 1.96, 1.98 and 1.99 Å; nearest metal In at 3.03 Å", "moved_from_there_Å": 0.38, "spin_in_s,_p_and_d": {"r²SCAN": "0.052 0.053 0.011", "LAK": "0.054 0.057 0.009", "HSE06": "0.057 0.056 0.010"}, "isotropic_coupling_MHz": {"r²SCAN": 234, "LAK": 234, "HSE06": 250}, "principal_values_MHz": {"r²SCAN": [222, 226, 254], "LAK": [221, 224, 256], "HSE06": [237, 241, 271]}}, {"nucleus": "¹⁷O of atom 129", "neighbours_(and_how_many_O_each_metal_has)": "Zn at 1.89 Å (2 O), Zn at 1.99 Å (4 O), Zn at 2.06 Å (4 O), In at 2.11 Å (5 O)", "from_the_defect_Å": 2.77, "in_the_perfect_film": "Zn at 1.96 Å (3 O), Zn at 1.98 Å (4 O), Zn at 2.00 Å (4 O), In at 2.17 Å (6 O)", "moved_from_there_Å": 0.05, "spin_in_s,_p_and_d": {"r²SCAN": "0.007 0.073 0.000", "LAK": "0.008 0.078 0.000", "HSE06": "0.008 0.071 0.000"}, "isotropic_coupling_MHz": {"r²SCAN": -66.2, "LAK": -68.7, "HSE06": -70.5}, "principal_values_MHz": {"r²SCAN": [-51.7, -52.1, -94.8], "LAK": [-54.5, -55.0, -96.6], "HSE06": [-55.8, -56.3, -99.3]}}, {"nucleus": "¹⁷O of atom 112", "neighbours_(and_how_many_O_each_metal_has)": "Zn at 1.90 Å (4 O), Zn at 1.98 Å (3 O), Zn at 2.01 Å (4 O), In at 2.36 Å (6 O)", "from_the_defect_Å": 3.77, "in_the_perfect_film": "Zn at 1.91 Å (4 O), Zn at 1.99 Å (4 O), Zn at 2.04 Å (4 O), In at 2.38 Å (6 O)", "moved_from_there_Å": 0.27, "spin_in_s,_p_and_d": {"r²SCAN": "0.006 0.064 0.000", "LAK": "0.006 0.067 0.000", "HSE06": "0.007 0.060 0.000"}, "isotropic_coupling_MHz": {"r²SCAN": -56.5, "LAK": -58.6, "HSE06": -55.6}, "principal_values_MHz": {"r²SCAN": [-43.9, -44.1, -81.5], "LAK": [-46.5, -46.7, -82.7], "HSE06": [-43.4, -43.7, -79.7]}}, {"nucleus": "⁶⁷Zn of atom 59", "neighbours": "O at 1.91, 1.97 and 2.00 Å; H at 1.64 Å; nearest metal Zn at 2.72 Å", "from_the_defect_Å": 1.64, "in_the_perfect_film": "O at 1.97, 1.98, 1.99 and 2.05 Å; nearest metal Zn at 2.81 Å", "moved_from_there_Å": 0.38, "spin_in_s,_p_and_d": {"r²SCAN": "0.003 0.005 0.002", "LAK": "0.003 0.005 0.002", "HSE06": "0.003 0.005 0.001"}, "isotropic_coupling_MHz": {"r²SCAN": 12.6, "LAK": 12.2, "HSE06": 12.3}, "principal_values_MHz": {"r²SCAN": [11.3, 11.7, 14.9], "LAK": [11.0, 11.3, 14.4], "HSE06": [11.2, 11.4, 14.3]}}, {"nucleus": "¹¹⁵In of atom 1", "neighbours": "O at 2.14, 2.16, 2.17, 2.18, 2.22 and 2.28 Å; nearest metal Zn at 3.12 Å", "from_the_defect_Å": 5.46, "in_the_perfect_film": "O at 2.14, 2.16, 2.17, 2.19, 2.21 and 2.37 Å; nearest metal Zn at 3.01 Å", "moved_from_there_Å": 0.05, "spin_in_s,_p_and_d": {"r²SCAN": "0.001 0.000 0.000", "LAK": "0.001 0.000 0.000", "HSE06": "0.001 0.000 0.000"}, "isotropic_coupling_MHz": {"r²SCAN": 32.8, "LAK": 21.5, "HSE06": 26.2}, "principal_values_MHz": {"r²SCAN": [32.0, 32.4, 34.0], "LAK": [20.7, 21.1, 22.7], "HSE06": [25.4, 25.7, 27.5]}}], "ESR_pattern's_standard_deviation_mT": {"whole": {"r²SCAN": 6.8, "LAK": 4.9, "HSE06": 4.9}, "without_the_nucleus_that_adds_most": {"r²SCAN": 5.9, "LAK": 4.3, "HSE06": 4.1}}, "run_times": ["r²SCAN single point with spin, and hyperfine couplings, in VASP (156 atoms): 1,306 s on 16 vCPUs (AMD EPYC).", "LAK single point with spin, and hyperfine couplings, in VASP (156 atoms): 2,800 s on 16 vCPUs (AMD EPYC).", "HSE06 single point with spin, and hyperfine couplings, in VASP (156 atoms): 6,184 s on 32 vCPUs (AMD EPYC)."]}